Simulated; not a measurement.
{"formula": "Ba3GaAlSi2", "space_group": "Imm2", "property": "electric field gradients and quadrupole couplings", "method": {"name": "r²SCAN", "program": "dft", "known_error": "In our tests on 74 crystals, 83 quadrupole couplings of various elements lay typically 10% from the measured ones, and within 25% four times in five, though small ones can be far off."}, "notes": ["The gradients are for atoms at rest. Vzz is the tensor's principal value of largest size. A coupling is the size of eQVzz/h, for the isotope's tabulated quadrupole moment Q (Stone, IAEA, INDC(NDS)-0833, 2021). A site's number counts its element's sites in the structure's order."], "values": {"sites": {"Ba1": {"Vzz_1e21_V_per_m2": -2.27, "asymmetry": 0.27, "isotope": "137Ba", "quadrupole_coupling_size_MHz": 12.9, "highest_NQR_line_MHz": 6.55}, "Ba2": {"Vzz_1e21_V_per_m2": 2.4, "asymmetry": 0.7, "isotope": "137Ba", "quadrupole_coupling_size_MHz": 13.7, "highest_NQR_line_MHz": 7.4}, "Ba3": {"Vzz_1e21_V_per_m2": 5.36, "asymmetry": 0.1, "isotope": "137Ba", "quadrupole_coupling_size_MHz": 30.6, "highest_NQR_line_MHz": 15.3}, "Ga": {"Vzz_1e21_V_per_m2": -3.23, "asymmetry": 0.75, "isotope": "69Ga", "quadrupole_coupling_size_MHz": 13.3, "highest_NQR_line_MHz": 7.27}, "Al": {"Vzz_1e21_V_per_m2": 1.1, "asymmetry": 0.48, "Vzz_axis": "along b", "isotope": "27Al", "quadrupole_coupling_size_MHz": 3.89, "highest_NQR_line_MHz": 1.12}, "Si1": {"Vzz_1e21_V_per_m2": 1.9, "asymmetry": 0.74}, "Si2": {"Vzz_1e21_V_per_m2": 0.63, "asymmetry": 0.33}}}, "structure": {"cell": {"a": 4.289, "b": 5.118, "c": 19.833}, "sites": [["Ba", "2a", 0, 0, 0], ["Ba", "2a", 0, 0, 0.3673], ["Ba", "2b", 0, 0.5, 0.6805], ["Ga", "2b", 0, 0.5, 0.1189], ["Al", "2b", 0, 0.5, 0.2463], ["Si", "2a", 0, 0, 0.5502], ["Si", "2a", 0, 0, 0.8147]], "relaxed_in": "r²SCAN", "starting_structure": "a calculated one from the Open Quantum Materials Database"}, "ground_state": {"method": "r²SCAN", "program": "dft", "energy_above_hull_meV_per_atom": 0, "magnetic_order": "none"}, "notes_on_the_results": {"notes": ["By Löwdin's projections, Al's p orbital along the axis of Vzz holds 0.76 electrons, and the two across it 0.70 each on average. These counts move charge from anions to cations, so they compare only between sites with like neighbours, and to about 0.03 electron. In our tests an imbalance of under 0.2 electron followed the gradient poorly.", "At Ba1, Ba2, Ba3, Ga, Si1 and Si2, a coarser mesh of k-points may change the gradient by up to a quarter, or by 0.04 × 10²¹ V/m² where it is small."]}, "run_times": {"this_property": ["r²SCAN single point with electric field gradients, 2 runs (7 atoms): 12 s (1,125 k-points) and 32 s (2,160 k-points) on 16 vCPUs (AMD EPYC).", "r²SCAN single point (7 atoms, 480 k-points): 31 s on 4 vCPUs (AMD EPYC).", "Together these used 14 vCPU-minutes."]}}